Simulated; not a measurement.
{"formula": "PuNbO4", "space_group": "C2/c", "property": "refractive index and optical absorption", "method": {"name": "r²SCAN by independent particles, moved to HSE06's gap, without excitons, local fields, phonons or spin–orbit coupling", "program": "dft", "known_error": "We have no test on magnets, and in our tests on 54 other crystals with direct gaps over 1.2 eV, it missed the refractive index measured below the gap by 3% on average."}, "notes": ["Spin–orbit coupling, which is left out, splits a partly filled f shell, and may change the gap and this spectrum markedly.", "The onsets share the error of HSE06's gap. We have no test on such magnets, and in our tests on four magnetic dioxides of actinides HSE06 missed the measured gap by 0.3 eV on average.", "Coordinates of k are in the reciprocal axes of the conventional cell.", "The remaining notes are on the crystal's structure and ground state.", "A partly filled 5f shell has several states in r²SCAN, and a calculation can end in one that is up to 0.1 eV per atom above the lowest, with another gap and another ranking of the magnetic orders.", "r²SCAN puts the filled 5f levels of plutonium too high and the empty ones too low, so the real gap may be much wider than r²SCAN's, as it was by 1.5 to 2 eV in our tests of three dioxides.", "With spin–orbit coupling a gap in r²SCAN is usually too narrow, so it needn't be nearer the real one than the gap without.", "r²SCAN can choose the wrong magnetic order, or give one to a crystal that really has none."], "caution": "Some of these results are doubtful; see the notes after them.", "structure": {"cell": {"a": 7.212, "b": 11.241, "c": 5.146, "beta": 130.91}, "sites": [["Pu", "4e", 0, 0.1311, 0.25], ["Nb", "4e", 0, 0.6029, 0.25], ["O", "8f", 0.151, 0.2913, 0.6598], ["O", "8f", 0.2374, 0.4692, 0.1975]], "relaxed_in": "r²SCAN", "starting_structure": "a calculated one, made by putting other elements into a structure from the Materials Project or the Crystallography Open Database and relaxing it with the learned potential PET-OMat"}, "values": {"refractive_index_at_long_wavelengths": 2.23, "electronic_permittivity": 4.99, "refractive_index_at_589_nm": 2.35, "refractive_index_at_589_nm_by_polarisation": {"along b": 2.28, "at 63° from c": 2.31, "at 22° from a": 2.45}, "birefringence_at_long_wavelengths": 0.124, "birefringence_at_589_nm": 0.173, "abbe_number": null, "onset_of_direct_absorption_at_1_per_μm_eV": 2.72, "onset_above_band_gap_eV": 0.07, "onset_of_direct_absorption_at_10_per_μm_eV": 3.02, "direct_absorption_at_589_nm_per_μm": 0, "efficiency_of_an_ideal_solar_cell_0.5_μm_thick_by_direct_absorption_percent": 8.5}, "ground_state": {"method": "r²SCAN", "program": "dft", "energy_above_hull_meV_per_atom": 0, "magnetic_order": "antiferromagnetic"}, "notes_on_the_results": {"notes": ["Every transition is moved up by 1.91 eV, which makes the least direct gap 2.67 eV, as in HSE06. The band gap in HSE06 is 2.64 eV, and without phonons nothing is absorbed between the two.", "The transition across r²SCAN's least direct gap, at a point near k = (0.1, 0, 0.07), is forbidden or nearly so: its Kane energy 2|p|²/m is under 0.01 eV. No transition at that point up to 3.0 eV higher has a mean Kane energy of 1 eV.", "The polarisations' onsets lie close together: their spread, from where one reaches 1 per μm to where all do, is 0.05 eV.", "Up to 10 eV, the mean ε₂, smoothed by 0.1 eV, has peaks of 3.0 at 3.7 eV, 1.7 at 4.3 eV and 5.8 at 7.4 eV.", "The mean index rises by 0.1395 from 656 to 486 nm, for an Abbe number of 9.6, which doesn't count, since the crystal absorbs at or near those wavelengths.", "Sunlight (AM1.5G) offers 4.6 mA/cm² above the band gap of 2.64 eV, of which a film 500 nm thick on a mirror, with no reflection at its front, absorbs 3.9. With only the radiative loss of a perfect absorber with that gap, a film's efficiency would be 8.5%. That is as uncertain as the absorption near the edge.", "The shift exceeds the gap that it corrects, so the strength of the absorption near the edge is uncertain. Where that absorption is strong, the index is uncertain too, even at long wavelengths. In a magnet one shift for all transitions is crude, and those within an ion's own shell, which colour many such crystals, are missing. With Pu, spin–orbit coupling could lower the edge by anything from almost nothing to about 1.2 eV, and no value from this spectrum is corrected for that. If p, d or f levels of Pu form a band edge, spin–orbit coupling mixes them, which can brighten a weak or forbidden transition, though not one that parity forbids. r²SCAN misplaces the f levels of Pu, so the transitions from or to them are unreliable.", "The remaining notes are on the crystal's structure and ground state.", "The ground state's moments on plutonium are the spins alone, without the orbital moments that spin–orbit coupling brings. The real moments on plutonium, and their order, may be quite different, or they may vanish."]}, "run_times": {"this_property": ["HSE06 single point with band energies, 2 runs (12 atoms, 45 k-points, bands at 9 k-points, spin-polarised): 4.5 to 6.1 min each on 16 vCPUs (AMD EPYC).", "PBEsol+U single point, 2 runs (12 atoms, 16 k-points, spin-polarised): 7 to 8 s each on 4 vCPUs.", "PBEsol+U search for the lowest filling of the orbitals (12 atoms, 16 k-points, spin-polarised, light settings): 71 s on 4 vCPUs (Intel Xeon Platinum 8488C).", "r²SCAN single point with independent-particle optics, 2 runs (12 atoms, 245 k-points, spin-polarised): 40 s (1 k-point for the optics, 50 empty bands) and 6.6 min (70 empty bands, k·p interpolation between the k-points) on 16 vCPUs (AMD EPYC).", "Together these used 4.9 vCPU-hours."]}}